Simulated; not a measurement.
{"formula": "Sc5Ag4Si6", "space_group": "Immm", "property": "relaxed structure and formation energy", "method": {"name": "r²SCAN", "program": "dft", "known_error": "On alloys and other crystals with few anions or none in our tests, it missed measured formation enthalpies by 0.05 eV per atom and volumes by 1.5% on average. Its competing phases and elements may have used any of our builds. Put on one zero, their energies agreed within 0.13 meV per atom in nine of ten, but about one magnetic run in fifty ended in another state."}, "notes": ["A learned potential took the relaxation's first steps, and DFT finished it. No distortion of lower symmetry was looked for, except any that an order of spins or orbitals brings, so the crystal may be unstable against one.", "The hull is built from a list of measured and predicted phases of these elements, in the same method. Most of those were relaxed by a learned potential and then loosely by DFT, which in a few left the potential's cell as it was.", "In our tests the cohesive energies of 22 transition metals missed by 0.4 eV per atom on average, and a compound carries its elements' errors in proportion.", "The states at the Fermi level are averaged over about 0.1 eV.", "A label such as Sc1 counts that element's sites, in the structure's order.", "The formation energy is relative to hcp Sc (ferromagnetic in r²SCAN, unlike the real metal; the moments lower that metal by about 40 meV per Sc atom), fcc Ag and diamond Si.", "Our list of phases has no other structure of this formula, so none was compared."], "caution": "Some of these results are doubtful; see the notes after them.", "values": {"formation_energy_eV_per_atom": -0.522, "energy_above_hull_meV_per_atom": 58, "cohesive_energy_eV_per_atom": 4.5, "band_gap_eV": 0.0, "states_at_fermi_level_per_eV_per_atom": 0.42, "unenhanced_sommerfeld_coefficient_mJ_per_K2_per_mol_of_atoms": 0.99, "density_g_per_cm3": 5.19, "volume_Å3_per_atom": 17.6, "magnetic_order": "ferromagnetic", "kind_of_order_is_decided_in_this_method": false, "net_moment_μB_per_formula_unit": 0.18, "dimensions_of_bonding": 3, "is_polar": false, "nearest_neighbours_Å": {"Si–Si": 2.31, "Ag–Si": 2.5, "Sc–Si": 2.78}, "neighbours": {"Sc1": "8 Si at 2.97 Å, 4 Ag at 3.49 Å and 2 Sc at 3.60 Å", "Sc2": "6 Si (2 at 2.78 and 4 at 2.85 Å), 4 Ag at 3.10 Å and 3 Sc (1 at 3.30 and 2 at 3.50 Å)", "Sc3": "6 Si (2 at 2.79 and 4 at 2.92 Å), 6 Ag (2 at 2.96 and 4 at 3.12 Å) and 3 Sc (2 at 3.50 and 1 at 3.60 Å)", "Ag": "4 Si (1 at 2.50, 2 at 2.55 and 1 at 2.79 Å), 6 Sc at 2.96 to 3.49 Å and 2 Ag at 2.97 Å [distorted cuboctahedron]", "Si1": "1 Si at 2.32 Å, 2 Ag at 2.50 Å and 6 Sc (2 at 2.79 and 4 at 2.85 Å)", "Si2": "1 Si at 2.31 Å, 3 Ag (2 at 2.55 and 1 at 2.79 Å) and 5 Sc (1 at 2.78, 2 at 2.92 and 2 at 2.97 Å)"}, "lowest_mixture_of_other_formulas": [{"formula": "ScSi", "space_group": "Cmcm", "share_of_atoms": 0.667, "formation_energy_eV_per_atom": -0.87, "structure_is_from": "the Materials Project"}, {"formula": "Ag", "share_of_atoms": 0.267}, {"formula": "Si", "share_of_atoms": 0.067}], "energy_above_that_mixture_meV_per_atom": 58}, "structure": {"cell": {"a": 4.041, "b": 9.765, "c": 13.379}, "sites": [["Sc", "2a", 0, 0, 0], ["Sc", "4h", 0, 0.1689, 0.5], ["Sc", "4i", 0, 0, 0.2692], ["Ag", "8l", 0, 0.2711, 0.1701], ["Si", "4j", 0.5, 0, 0.4133], ["Si", "8l", 0, 0.3817, 0.3623]], "relaxed_in": "r²SCAN", "before_relaxation": {"source": "a calculated one, made by putting other elements into a structure from the Materials Project or the Crystallography Open Database and relaxing it with the learned potential PET-OMat", "space_group": "Immm", "cell": {"a": 4.046, "b": 9.847, "c": 13.446}, "sites": [["Sc", "2a", 0, 0, 0], ["Sc", "4h", 0, 0.1686, 0.5], ["Sc", "4i", 0, 0, 0.2696], ["Ag", "8l", 0, 0.2712, 0.1705], ["Si", "4j", 0.5, 0, 0.4132], ["Si", "8l", 0, 0.3816, 0.3623]]}}, "notes_on_the_results": {"notes": ["The magnetic order is undecided, since the lowest states are too close to rank with confidence. DFT often gives a metal weak moments that the real one lacks, so this one's may not be real."]}, "run_times": {"relaxation_and_ground_state": ["The learned potential PET-MAD, first guess at the structure, which DFT may not use (15 atoms): 11 s on 4 vCPUs (Intel Xeon).", "r²SCAN single point, 2 runs (15 atoms): 13 s (135 k-points, light settings) and 18 s (40 k-points, spin-polarised) on 4 vCPUs (AMD EPYC).", "r²SCAN single point, 11 runs: from 8 s (15 atoms, 135 k-points, spin-polarised, light settings) to 95 s (30 atoms, 90 k-points, spin-polarised, light settings) on 16 vCPUs, summing to 4.3 min.", "r²SCAN relaxation (15 atoms, 160 k-points, spin-polarised, 5 steps): 26 s on 16 vCPUs (AMD EPYC).", "r²SCAN single point with band energies (15 atoms, 375 k-points, bands at 160 k-points, spin-polarised): 47 s on 16 vCPUs (AMD EPYC).", "Together these used 91 vCPU-minutes."]}}